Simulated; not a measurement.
{"formula": "In3Al5O12", "space_group": "Ia-3d", "property": "surface energy and band edges", "of": {"face": "(1 0 0)", "terminations": ["half a plane of InAl, with 2 O at 0.29 Å beneath it as cut", "half a plane of InAl, with 2 O at 0.29 Å beneath it as cut"]}, "method": {"name": "r²SCAN on a slab, with HSE06 for the band edges that are marked so", "program": "dft", "known_error": "In our tests on ten faces, ionisation energies were on average 0.4 eV off in HSE06 and 0.8 in r²SCAN, and up to 1.1 and 1.7 too low (MgO), and seven faces' affinities 0.3 and 0.4 eV off on average, and up to 0.9 and 1.2; the surface energy is untested."}, "notes": ["The band edges are the crystal's own, and leave out the face's states in the gap, which either side may hold.", "The cut leaves half of one plane on each side, and a face that ends in a whole plane can have very different values.", "The cut breaks 11.4 In–O (2.26 to 2.38 Å) and 8.6 Al–O (1.76 to 1.91 Å) bonds per nm², for the two new faces together.", "The slab's two sides end in the same planes, but their atoms may lie differently, so its energy and stress are their means, and any pair of numbers has one for each.", "The slab is bare and stoichiometric. A learned potential (PET-OMat) chose its cut and starting positions, from which r²SCAN relaxed it, with its middle held. A reconstruction may have been missed.", "The remaining notes are on the crystal's structure and ground state.", "The gap in r²SCAN is typically 20 to 30% too narrow, by our tests."], "caution": "Some of these results are doubtful; see the notes after them.", "structure": {"cell": {"a": 11.834}, "sites": [["In", "24c", 0.125, 0, 0.25], ["Al", "16a", 0, 0, 0], ["Al", "24d", 0.375, 0, 0.25], ["O", "96h", 0.0287, 0.0521, 0.6499]], "relaxed_in": "r²SCAN", "starting_structure": "a calculated one from the Alexandria database", "slab": {"atoms": 240, "thickness_A": 17.8, "surface_cell": {"a": 11.83, "b": 11.83, "gamma": 90.0}}}, "values": {"mean_surface_energy_J_per_m2": 1.64, "ionisation_energy_eV": [7.56, 8.08], "electron_affinity_eV": [4.29, 4.82], "ionisation_energy_hse06_eV": [8.25, 8.78], "electron_affinity_hse06_eV": [4.03, 4.56], "filled_surface_states_above_valence_top_eV": 1.39, "empty_surface_states_below_conduction_bottom_eV": 0.29, "mean_tensile_surface_stress_averaged_over_directions_N_per_m": 1.7, "outer_atoms_move_out_from_slab_middle_A": [{"In": -0.28, "Al": -0.13}, {"In": -0.13, "Al": -0.13}]}, "ground_state": {"method": "r²SCAN", "program": "dft", "energy_above_hull_meV_per_atom": 48, "magnetic_order": "none"}, "notes_on_the_results": {"notes": ["Relaxing forms new Al–O bonds of 1.75 Å in place of severed ones.", "It moves O atoms by up to 2.0 Å, so the values are of a face that has rearranged, and may no longer end as it was cut.", "The surface stress isn't converged with thickness: a thinner slab gives 2.0 N/m."]}, "run_times": {"this_property": ["The learned potential PET-OMat, first guess at the structure, which DFT may not use (80 atoms): 13 s on 4 vCPUs (AMD EPYC).", "The learned potential PET-OMat, screening and relaxations of candidate slabs, 4 runs: from 9 s (at most 128 atoms) to 9.1 min (at most 200 atoms, 2 faces) on 16 vCPUs (AMD EPYC), summing to 16 min.", "r²SCAN single point, 11 runs: from 42 s (160 atoms, 4 k-points, cell with vacuum) to 21 min (240 atoms, 25 k-points, cell with vacuum) on 16 vCPUs, summing to 65 min.", "r²SCAN single point, 4 runs: from 30 s (80 atoms, 12 k-points) to 4.5 min (160 atoms, 4 k-points, cell with vacuum) on 4 vCPUs, summing to 9.1 min.", "r²SCAN single point (80 atoms, 275 k-points): 6 s on one H100 GPU.", "r²SCAN relaxation in a fixed cell (160 atoms, 4 k-points, cell with vacuum, 6 steps): 77 s on 16 vCPUs (Intel Xeon 6975P-C).", "r²SCAN relaxation in a fixed cell (160 atoms, 4 k-points, cell with vacuum, 7 steps): 6 s on one H100 GPU.", "r²SCAN relaxation in a fixed cell, 2 runs (240 atoms, 4 k-points, cell with vacuum): 2.6 min (11 steps) and 4.3 min (7 steps) on 16 vCPUs.", "r²SCAN single point with band energies, 2 runs (240 atoms, 4 k-points, bands at 14 k-points, cell with vacuum): 4.0 to 5.0 min each on 16 vCPUs (AMD EPYC).", "r²SCAN single point with band energies (80 atoms, 2×2×2 k-mesh, bands at 1 k-point): 12 s on 4 vCPUs (AMD EPYC).", "HSE06 single point with band energies (80 atoms, 2×2×2 k-mesh, bands at 1 k-point): 30 s on 32 vCPUs (Intel Xeon).", "HSE06 single point, 2 runs (160 atoms, 4 k-points, cell with vacuum): 5.1 to 6.3 min each on 16 vCPUs (AMD EPYC).", "Together these used 30 vCPU-hours and 12 s of an H100.", "These runs were for 4 cuts of its faces together."]}}